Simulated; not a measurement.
{"title": "The residual resistivity of Al3Lu (L12) with Al on sites of Lu, 5.8 for each 100 of all its sites, which is 23% of its Lu sites", "composition, at.%": {"Lu": 19.2, "Al": 80.8}, "the perfect crystal": "Al3Lu (L12), Pm-3m (221)", "series": ["The residual resistivity of Al3Lu (L12) with Al on sites of Lu", "The residual resistivity of Al3Lu (L12) with defects, about 6 for each 100 of all the crystal's sites", "The residual resistivity of aluminides with Al on sites of the other element, about 6 for each 100 of all the crystal's sites"], "method": "The Kubo–Greenwood formula, summed by our own script on the levels and velocities of plane-wave PAW DFT in VASP 6.6.1, in r²SCAN, PBEsol and LDA, all on structures that PBEsol relaxed at 400 eV on 2×2×2 k-points. Each method has one self-consistent run on each cell, on 8 other inequivalent k-points, at 400 eV, with a Gaussian smearing of 0.1 eV and the PBE PAW datasets Al and Lu_3. The runs have no spin, and no moments were tried. A periodic cell conducts perfectly by itself, so each one's conductivity, as a mean over directions, was summed with an added scattering rate η of 0.1 to 0.5 eV (a Lorentzian's half width), and fitted to 1/(ρ + aη) + cη. The result is the cells' mean ρ, and the extrapolation is our own. The atoms are at rest, so it leaves out phonons, as well as grain boundaries, surfaces, spin–orbit coupling and localisation beyond the cell.", "structures found by": "Three supercells of different shapes each had 52 Lu and 156 Al sites. In each, 12 random Lu atoms were replaced by Al. Each cell was shaken and relaxed on the learned potential PET-MAD, and PBEsol then relaxed its atoms and its cell. The disorder is frozen in, and wasn't annealed. We didn't calculate whether the crystal would hold so much, or would hold it in this form, so a real film may instead have other defects, clusters or a second phase.", "our tests": "We compared about 680 of our results with about 3 defects for each 100 sites, in PBEsol, with the dilute limit by another method and program, which they needn't match exactly. In hosts with ample carriers, about 530 defects with no spin gave a median of 0.99 times that limit, with four fifths between 0.78 and 1.22 times, and all between 0.3 and 2.5. Another 70 weak scatterers, whose limit is under 5 µΩ·cm, gave 0.8 to 2.3 times, and 34 that were run with spin 0.2 to 1.9. In semimetals and other hosts with few carriers, 46 gave 0.1 to 3.3 times. That leaves out the cases that we call unresolved and ten whose guests lay in another place, and no larger amount was compared. The functionals share these errors, so their spread is no bound on them.", "lab check": "This method narrowly passed its lab check on crystals. r²SCAN (or PBEsol, for three with moments) was off by a factor of 1.32 on average, where our limit for passing is 1.35, against the measured residual resistivities of 21 crystals with 2 to 26% of vacancies or solutes. It gave 0.6 to 1.3 times the measured value, but 3.5 times for one nitride whose perfect crystal is unstable. It put in the right order all ten pairs that differ only in amount, and whose measured values differ by over 20%. None had interstitials or exchanged atoms, and none was of NiAl, TiN, Ru, Mo, Rh or Ir.", "results": {"r²SCAN": {"the residual resistivity, in µΩ·cm": 40.6, "the same from each cell alone, µΩ·cm": [42.9, 37.6, 41.4], "the same from η of 0.2 to 0.6 eV, µΩ·cm": 43.6, "the same for the perfect crystal, which should give zero, µΩ·cm": 0.4, "states at the Fermi level, per eV and atom": 0.35, "the perfect crystal's states there": 0.29}, "PBEsol": {"the residual resistivity, in µΩ·cm": 42.9, "the same from each cell alone, µΩ·cm": [45.3, 39.7, 43.6], "the same from η of 0.2 to 0.6 eV, µΩ·cm": 46.0, "the same for the perfect crystal, which should give zero, µΩ·cm": 0.9, "states at the Fermi level, per eV and atom": 0.37, "the perfect crystal's states there": 0.34}, "LDA": {"the residual resistivity, in µΩ·cm": 44.3, "the same from each cell alone, µΩ·cm": [46.9, 40.9, 45.2], "the same from η of 0.2 to 0.6 eV, µΩ·cm": 47.5, "the same for the perfect crystal, which should give zero, µΩ·cm": 1.0, "states at the Fermi level, per eV and atom": 0.37, "the perfect crystal's states there": 0.34}}, "the methods' range, as % of their mean": 9, "the resistivity over the number of defects for each 100 of all the sites, µΩ·cm": {"r²SCAN": 7.0, "PBEsol": 7.4, "LDA": 7.7}, "each element's rough share of the states at the Fermi level within the atoms' spheres, in r²SCAN, %": {"Lu": 57, "Al": 43}, "the relaxed cells, in PBEsol": {"density, g/cm³": 5.17, "the perfect crystal's density, g/cm³": 5.88, "swelling over the perfect crystal with as many sites, % by volume (unsure by 0.5 points or more)": -1.4, "the largest principal strain of any cell against the perfect crystal, at equal volumes, % (unsure by up to 2 points)": 0.1, "rms move of the atoms from their sites, Å": 0.06, "shortest and typical distance from an atom of the first element to the nearest of the second, Å": {"Lu–Lu": [4.04, 4.1], "Lu–Al": [2.88, 2.91], "Al–Al": [2.8, 2.86]}}, "the first cell": {"vectors, Å": [[-0.002, -12.435, -8.285], [-0.009, -8.293, 12.432], [-16.605, -0.007, 0.007]], "atoms, Å": [["Al", -12.44, -14.52, 2.09], ["Al", -10.31, -14.56, 0.03], ["Al", -10.31, -16.59, 2.1], ["Al", -12.45, -14.52, 6.22], ["Al", -10.33, -14.57, 4.15], ["Al", -10.3, -16.58, 6.2], ["Al", -12.44, -10.31, -2.02], ["Al", -10.32, -10.29, -4.16], ["Al", -10.37, -12.43, -2.05], ["Al", -12.45, -10.32, 2.05], ["Al", -10.42, -10.3, 0.01], ["Al", -10.37, -12.43, 2.07], ["Al", -12.46, -10.32, 6.29], ["Al", -10.35, -10.3, 4.17], ["Al", -10.33, -12.45, 6.29], ["Al", -12.46, -10.33, 10.3], ["Al", -10.38, -10.37, 8.3], ["Al", -10.32, -4.18, -2.14], ["Al", -12.44, -6.28, -2.02], ["Al", -10.3, -14.53, 8.28], ["Al", -10.36, -8.28, -2.09], ["Al", -12.44, -8.29, 0.01], ["Al", -12.45, -6.27, 2.03], ["Al", -10.4, -6.29, -0.01], ["Al", -10.38, -8.29, 2.08], ["Al", -12.46, -6.27, 6.28], ["Al", -10.33, -6.29, 4.17], ["Al", -10.38, -8.29, 6.26], ["Al", -12.47, -8.3, 8.26], ["Al", -12.46, -18.71, 2.02], ["Al", -10.4, -6.26, 8.31], ["Al", -10.43, -8.29, 10.29], ["Al", -12.45, -2.1, 2.07], ["Al", -10.37, -2.07, -0.02], ["Al", -10.39, -4.17, 2.08], ["Al", -12.44, -14.52, -2.07], ["Al", -10.38, -14.53, -4.13], ["Al", -10.32, -16.59, -2.0], ["Al", -12.44, -10.36, -6.22], ["Al", -10.31, -18.58, 4.14], ["Al", -10.36, -12.43, -6.22], ["Al", -8.35, -16.66, 0.07], ["Al", -8.3, -14.59, 2.08], ["Al", -6.3, -14.59, 0.03], ["Al", -6.25, -16.56, 2.12], ["Al", -8.27, -16.51, 4.17], ["Al", -8.3, -14.53, 6.24], ["Al", -6.21, -14.51, 4.15], ["Al", -6.28, -16.56, 6.19], ["Al", -8.3, -10.3, -2.15], ["Al", -6.23, -10.34, -4.17], ["Al", -6.2, -12.44, -2.12], ["Al", -8.3, -10.31, 2.14], ["Al", -6.22, -10.36, 0.0], ["Al", -6.21, -12.45, 2.15], ["Al", -8.31, -10.38, 6.24], ["Al", -6.22, -10.39, 4.16], ["Al", -6.25, -12.46, 6.19], ["Al", -8.3, -12.46, 8.25], ["Al", -8.31, -10.43, 10.3], ["Al", -6.29, -10.45, 8.29], ["Al", -6.28, -4.17, -2.13], ["Al", -8.29, -8.28, -4.19], ["Al", -8.31, -6.22, -2.16], ["Al", -6.32, -14.5, 8.26], ["Al", -6.29, -8.27, -2.16], ["Al", -8.31, -6.3, 2.13], ["Al", -6.25, -6.22, -0.01], ["Al", -6.26, -8.3, 2.14], ["Al", -8.32, -8.32, 4.19], ["Al", -8.31, -6.22, 6.25], ["Al", -6.29, -6.27, 4.16], ["Al", -6.29, -8.3, 6.16], ["Al", -8.3, -18.56, 2.13], ["Al", -6.27, -6.15, 8.31], ["Al", -6.24, -8.29, 10.38], ["Al", -8.3, -2.06, 2.07], ["Al", -6.23, -2.07, -0.01], ["Al", -6.22, -4.15, 2.1], ["Al", -8.3, -14.57, -1.99], ["Al", -6.18, -14.46, -4.13], ["Al", -6.31, -16.58, -2.01], ["Al", -8.28, -10.26, -6.23], ["Al", -6.23, -18.56, 4.16], ["Al", -6.18, -12.41, -6.17], ["Al", -4.18, -14.53, 2.16], ["Al", -2.12, -14.49, 0.0], ["Al", -2.16, -16.57, 2.14], ["Al", -4.22, -16.56, 4.18], ["Al", -4.18, -14.5, 6.12], ["Al", -2.16, -14.52, 4.14], ["Al", -2.16, -16.57, 6.15], ["Al", -4.18, -12.39, -4.15], ["Al", -4.17, -10.41, -2.13], ["Al", -2.14, -10.4, -4.15], ["Al", -2.14, -12.44, -2.12], ["Al", -4.17, -10.41, 2.14], ["Al", -2.12, -10.39, 0.01], ["Al", -2.14, -12.45, 2.14], ["Al", -4.19, -12.47, 4.14], ["Al", -4.16, -10.42, 6.15], ["Al", -2.14, -10.42, 4.15], ["Al", -2.13, -12.44, 6.15], ["Al", -4.16, -10.38, 10.35], ["Al", -2.02, -10.31, 8.28], ["Al", -2.02, -4.14, -2.03], ["Al", -4.16, -6.2, -2.08], ["Al", -2.09, -14.5, 8.28], ["Al", -2.09, -8.3, -2.08], ["Al", -4.16, -6.22, 2.07], ["Al", -2.04, -6.17, 0.0], ["Al", -2.1, -8.3, 2.07], ["Al", -4.16, -6.23, 6.24], ["Al", -2.05, -6.21, 4.15], ["Al", -2.02, -8.3, 6.29], ["Al", -4.17, -18.58, 2.13], ["Al", -2.03, -6.28, 8.3], ["Al", -2.03, -8.29, 10.3], ["Al", -4.15, -2.02, 2.13], ["Al", -2.02, -2.12, 0.0], ["Al", -2.04, -4.14, 2.03], ["Al", -4.18, -14.45, -2.12], ["Al", -2.13, -14.46, -4.15], ["Al", -2.08, -4.15, 6.21], ["Al", -4.17, -10.34, -6.22], ["Al", -2.17, -18.59, 4.14], ["Al", -2.14, -12.44, -6.17], ["Al", -0.02, -14.5, 2.1], ["Al", -14.53, -14.51, 0.0], ["Al", -14.54, -16.59, 2.05], ["Al", -0.01, -14.52, 6.19], ["Al", -14.53, -14.51, 4.16], ["Al", -14.55, -16.59, 6.23], ["Al", -0.01, -10.37, -2.08], ["Al", -14.52, -10.36, -4.13], ["Al", -14.52, -12.44, -2.06], ["Al", -0.01, -10.38, 2.08], ["Al", -14.48, -10.34, 0.01], ["Al", -14.52, -12.43, 2.08], ["Al", -16.61, -10.31, 6.28], ["Al", -14.51, -10.35, 4.16], ["Al", -14.52, -12.44, 6.24], ["Al", -16.6, -10.38, 10.37], ["Al", -14.53, -10.31, 8.31], ["Al", -14.58, -4.15, -2.02], ["Al", -0.01, -6.19, -2.01], ["Al", -14.54, -6.23, -4.13], ["Al", -14.49, -8.3, -2.0], ["Al", -16.6, -6.18, 2.01], ["Al", -14.53, -6.23, 0.01], ["Al", -14.49, -8.29, 2.02], ["Al", -16.6, -6.29, 6.29], ["Al", -14.53, -6.24, 4.15], ["Al", -14.55, -8.29, 6.3], ["Al", -16.57, -8.32, 8.33], ["Al", -0.02, -18.71, 2.01], ["Al", -14.54, -6.3, 8.29], ["Al", -14.54, -8.31, 10.3], ["Al", -16.59, -4.16, 0.0], ["Al", 0.0, -2.13, 2.02], ["Al", -14.58, -2.12, -0.01], ["Al", -14.56, -4.16, 2.02], ["Al", -0.01, -14.49, -2.09], ["Al", -14.53, -14.53, -4.14], ["Al", -14.53, -16.6, -2.05], ["Al", -0.02, -10.36, -6.21], ["Al", -14.53, -18.7, 4.14], ["Al", -14.53, -12.46, -6.22], ["Lu", -12.46, -16.57, 0.01], ["Lu", -12.5, -16.59, 4.14], ["Lu", -12.44, -12.44, -4.15], ["Lu", -12.43, -12.46, 0.01], ["Lu", -12.43, -12.44, 4.17], ["Lu", -12.47, -12.48, 8.3], ["Lu", -12.48, -8.28, -4.16], ["Lu", -12.47, -8.28, 4.17], ["Lu", -12.41, -4.14, -0.03], ["Lu", -12.45, -4.18, 4.17], ["Lu", -12.43, -12.44, -8.28], ["Lu", -8.33, -12.45, -4.14], ["Lu", -8.29, -12.4, 0.02], ["Lu", -8.36, -12.42, 4.13], ["Lu", -8.26, -8.31, 0.0], ["Lu", -8.26, -8.28, 8.33], ["Lu", -8.31, -4.15, 0.03], ["Lu", -8.32, -4.14, 4.12], ["Lu", -8.31, -8.31, 12.43], ["Lu", -4.14, -16.59, -0.03], ["Lu", -4.2, -12.45, 0.02], ["Lu", -4.14, -12.44, 8.28], ["Lu", -4.13, -8.24, -4.13], ["Lu", -4.17, -8.29, -0.02], ["Lu", -4.13, -8.25, 4.17], ["Lu", -4.21, -8.31, 8.3], ["Lu", -4.19, -4.15, 0.0], ["Lu", -4.16, -4.18, 4.17], ["Lu", -4.16, -8.32, 12.39], ["Lu", -0.04, -16.53, 0.01], ["Lu", -16.58, -16.62, 4.14], ["Lu", -16.58, -12.43, -4.15], ["Lu", -0.02, -12.45, 0.01], ["Lu", -16.57, -12.42, 4.16], ["Lu", -0.01, -12.48, 8.26], ["Lu", -0.02, -8.28, -4.15], ["Lu", -0.05, -8.34, 0.01], ["Lu", -16.61, -8.3, 4.12], ["Lu", -16.59, -4.17, 4.17], ["Lu", -0.02, -12.41, -8.26]]}, "run_times": ["relaxations with the learned potential PET-MAD, and not DFT, 4 runs (208 atoms): 15 to 28 s each on 4 vCPUs (AMD EPYC, Intel Xeon).", "PBEsol relaxation, in VASP, 4 runs (208 atoms): 726 to 2,178 s each on 32 vCPUs (AMD EPYC).", "r²SCAN single point with optical matrix elements, in VASP, 6 runs (208 atoms): 2,499 to 4,263 s each on 32 vCPUs (AMD EPYC).", "PBEsol single point with optical matrix elements, in VASP, 6 runs (208 atoms): 1,538 to 2,133 s each on 32 vCPUs (AMD EPYC, Intel Xeon).", "LDA single point with optical matrix elements, in VASP, 6 runs (208 atoms): 1,134 to 2,080 s each on 32 vCPUs (AMD EPYC, Intel Xeon)."]}